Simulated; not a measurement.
{"formula": "CsI", "space_group": "Pm-3m", "property": "the band gap in the modified Becke–Johnson potential, a semilocal stand-in for a hybrid", "method": {"name": "the mBJ potential, starting from the crystal as relaxed in r²SCAN+rVV10", "program": "VASP 6.6.1", "run_in": "mBJ", "in_general": "Tran and Blaha's potential (2009) is made for gaps. It is self-consistent on the ground state's structure and magnetic order, without spin–orbit coupling. In our tests against measured gaps, it erred by 0.2 eV without bias for 29 common s–p semiconductors, where r²SCAN was 0.55 too low. mBJ averaged 0.7 too low for wide-gap insulators, 0.4 for empty d shells and 1.3 for copper(I). Open d shells can be far off. VASP gives the potential and its levels, and our own scripts find the band edges.", "caveats": ["The authors of mBJ fitted its two parameters to the measured band gaps of 23 solids, and this crystal may have been among them."]}, "values": {"band_gap_in_mBJ_in_eV": 5.18, "excess_of_the_least_direct_gap_over_the_band_gap_in_mBJ_in_eV": 0.07}, "structure": {"cell": {"a": 4.537}, "sites": [["Cs", "1a", 0, 0, 0], ["I", "1b", 0.5, 0.5, 0.5]], "relaxed_in": "r²SCAN+rVV10", "starting_structure": "a measured one from the Crystallography Open Database"}, "notes_on_the_results": {"notes": ["Band gap in mBJ, by VASP, on the structure that r²SCAN+rVV10 gave: 5.18 eV, indirect, from M to Γ. The least direct gap is 5.25 eV, at Γ.", "The potential's strength c, which follows from the cell's mean of |∇ρ|/ρ, is 1.27. Becke and Johnson's own potential has c = 1.", "Band gap in r²SCAN+rVV10 itself, by our DFT code in the ground state: 4.53 eV, indirect, from M to Γ."]}, "run_times": {"this_calculation": ["VASP, mBJ ground state and band-edge search (2 atoms, 5×5×5 k-mesh): 39 s on 16 vCPUs (AMD EPYC)."]}}